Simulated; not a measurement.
{"material": "amorphous Sn₃₄Zn₂₉Hf₂₃Ga₁₄ oxide", "family": "amorphous oxide semiconductors", "design": {"base": "Sn", "second": "Zn", "second_percent": 29, "third": "Ga", "third_percent": 14, "fourth": "Hf", "fourth_percent": 23}, "nominal_atomic_percent": {"Ga": 5.3, "Hf": 8.71, "O": 62.12, "Sn": 12.88, "Zn": 10.98}, "method": "One cell of this glass, which learned potentials quenched from the melt and DFT then relaxed. One cell's values scatter about the glass's. Springs kept the hot anions from pairing. So fast a quench leaves more disorder than a real glass has, and the composition may really crystallise or unmix. VASP then calculated the cells in r²SCAN+rVV10 at one k-point, without spin. A cell counts as relaxed if no force is over 0.15 eV/Å. A learned potential proposes how the ions follow a strain or a field, and directions in which it slides are pinned. That can leave one cell's modulus a fifth too high. The moduli are Voigt's averages, an upper bound. Neighbours are counted within 1.32 times the cation's usual distance to its three nearest anions, and their means are over the cations. The mean bond length averages each kind of bond's median. The formation energy is from the elements' crystals and molecules, whose runs had their own cutoff and k-meshes, with no correction. The electrons' responses are plain r²SCAN's. The spectrum is of independent electrons on a finer mesh, with the empty bands raised by HSE06's shift. Tauc's line is fitted where α is 30,000 to 200,000 per cm, and no gap is given where it ends well below the cells' lowest transitions. The index is at 633 nm, from ε∞ in a finite field, with that spectrum's dispersion.", "check_against_measurements": {"summary": "Against measurements on dense films and bulk glasses of oxides and oxynitrides, this method's mean error, and its root-mean-square error in a change, were: density 1% low and 5% (45 cases); Young's modulus 18% low and 21% (29 cases); index 1% high and 3% (34 cases); dielectric constant κ 3% low and 37% (76 cases); Tauc gap 13% low and 23% (31 cases, and 1 with no value). Over amorphous materials of all sorts, they were 1% high and 2% for 50 bond lengths, and 1% high and 13% for 53 coordination numbers. No formation energy or thermal conductivity was compared.", "properties": {"density": {"bar": "met", "least_change_taken_as_resolved": "12%"}, "Young's modulus": {"bar": "missed, with an error in a change of 21% (23% among films), against a bar of 11% and 64% for predicting no change", "least_change_taken_as_resolved": "26%"}, "refractive index": {"bar": "missed, with an error in a change of 4.1% among films, against a bar of 3.5% and 19% for predicting no change", "least_change_taken_as_resolved": "7%"}, "dielectric constant κ": {"bar": "missed, with an error in a change of 37% (45% among films), against a bar of 15% and 90% for predicting no change", "least_change_taken_as_resolved": "57%"}, "mean bond length": {"bar": "missed, with an error in a change of 2.7% among films, against a bar of 2% and 22% for predicting no change", "least_change_taken_as_resolved": "4%"}, "mean coordination number": {"bar": "missed, with an error in a change of 13% (15% among films), against a bar of 10% and 69% for predicting no change", "least_change_taken_as_resolved": "17%"}}}, "atoms_in_the_cell": {"Ga": 4, "Hf": 9, "O": 61, "Sn": 13, "Zn": 11}, "density_g_per_cm3": 6.953, "youngs_modulus_gpa": 120.586, "mean_coordination": 5.405, "mean_bond_length_angstrom": 2.049, "formation_energy_ev_per_atom": -2.254, "bulk_modulus_gpa": 113.84, "shear_modulus_gpa": 45.557, "failures": [], "structure_from_the_learned_potential": {"cubic_cell_side_angstrom": 10.686, "positions_angstrom": {"Ga": [[5.623, 7.792, 7.961], [0.633, 7.336, 9.111], [7.926, 2.311, 2.166], [10.282, 6.236, 6.008]], "Hf": [[6.176, 9.882, 10.402], [5.078, 4.241, 2.957], [5.149, 1.859, 5.944], [8.541, 1.15, 7.102], [9.821, 10.069, 1.686], [0.018, 6.528, 1.828], [7.817, 6.884, 2.731], [4.436, 1.214, 1.625], [2.736, 8.531, 1.949]], "O": [[3.586, 8.379, 3.915], [7.407, 0.102, 5.441], [2.992, 1.739, 5.324], [9.601, 7.841, 5.416], [6.713, 7.571, 1.026], [7.324, 8.544, 3.908], [0.308, 6.023, 7.845], [2.487, 0.458, 8.294], [9.317, 8.096, 1.904], [6.227, 3.725, 9.189], [4.856, 9.335, 8.688], [4.295, 8.729, 0.542], [2.901, 4.415, 9.254], [1.891, 9.917, 5.838], [5.61, 5.041, 1.068], [8.64, 5.258, 6.24], [3.507, 2.954, 2.282], [4.393, 2.546, 7.738], [8.186, 9.985, 0.335], [9.078, 9.866, 7.272], [5.242, 3.337, 4.709], [8.671, 5.827, 1.103], [8.842, 2.925, 3.638], [8.367, 2.898, 0.498], [7.023, 8.29, 9.204], [3.023, 10.561, 2.539], [8.326, 0.571, 2.711], [3.121, 6.499, 1.24], [10.172, 1.441, 6.018], [5.157, 0.979, 10.459], [10.544, 10.118, 3.554], [4.977, 6.419, 9.122], [6.44, 5.716, 3.63], [7.244, 0.461, 8.74], [1.309, 7.125, 5.582], [6.703, 7.616, 6.473], [5.089, 0.784, 3.922], [0.932, 2.465, 3.552], [10.479, 1.213, 1.12], [5.852, 10.344, 1.749], [1.192, 7.694, 2.887], [0.524, 4.567, 5.571], [9.467, 5.902, 3.564], [4.545, 10.495, 6.207], [10.457, 0.571, 9.244], [9.046, 2.802, 8.386], [6.048, 5.075, 6.935], [0.856, 4.782, 2.287], [1.247, 2.661, 7.906], [1.826, 8.703, 8.829], [6.095, 2.561, 2.133], [3.979, 7.702, 6.751], [2.612, 1.241, 0.24], [9.761, 8.166, 9.537], [0.74, 6.393, 10.657], [0.92, 3.365, 10.635], [3.226, 5.085, 6.656], [7.029, 2.468, 6.697], [8.14, 5.466, 9.274], [1.079, 9.38, 0.85], [3.454, 5.198, 3.906]], "Sn": [[7.736, 4.246, 7.739], [8.246, 7.153, 10.286], [10.408, 4.093, 3.784], [1.506, 4.494, 7.443], [4.606, 4.606, 8.183], [3.357, 10.454, 4.531], [3.261, 9.473, 7.463], [1.52, 10.475, 9.934], [6.729, 10.4, 3.513], [10.0, 2.361, 10.142], [8.049, 8.895, 5.916], [3.164, 6.699, 5.185], [4.889, 6.795, 0.402]], "Zn": [[2.032, 4.966, 0.351], [1.434, 2.31, 1.611], [8.915, 9.917, 9.204], [1.367, 1.226, 6.556], [2.672, 3.276, 4.162], [2.75, 2.332, 9.204], [0.569, 8.723, 4.677], [6.918, 5.889, 5.463], [7.204, 4.401, 0.106], [10.112, 1.197, 4.132], [5.945, 1.847, 8.944]]}}, "structure_relaxed_by_dft": {"cubic_cell_side_angstrom": 10.696, "positions_angstrom": {"Ga": [[5.618, 7.791, 7.962], [0.652, 7.346, 9.129], [7.933, 2.313, 2.167], [10.291, 6.252, 6.021]], "Hf": [[6.16, 9.869, 10.432], [5.073, 4.262, 2.953], [5.178, 1.852, 5.931], [8.554, 1.152, 7.12], [9.822, 10.077, 1.683], [0.013, 6.53, 1.823], [7.819, 6.908, 2.73], [4.431, 1.223, 1.63], [2.74, 8.541, 1.952]], "O": [[3.597, 8.388, 3.917], [7.397, 0.12, 5.444], [2.993, 1.732, 5.328], [9.602, 7.853, 5.403], [6.716, 7.562, 1.039], [7.319, 8.564, 3.906], [0.314, 6.03, 7.86], [2.491, 0.471, 8.308], [9.34, 8.11, 1.949], [6.229, 3.723, 9.191], [4.865, 9.355, 8.701], [4.304, 8.726, 0.536], [2.917, 4.403, 9.276], [1.897, 9.924, 5.85], [5.618, 5.033, 1.059], [8.643, 5.275, 6.25], [3.5, 2.969, 2.282], [4.408, 2.543, 7.723], [8.18, 9.961, 0.345], [9.081, 9.872, 7.266], [5.225, 3.341, 4.703], [8.698, 5.851, 1.099], [8.855, 2.923, 3.644], [8.385, 2.91, 0.498], [7.019, 8.291, 9.223], [3.027, 10.57, 2.544], [8.331, 0.564, 2.708], [3.144, 6.495, 1.268], [10.184, 1.445, 6.03], [5.169, 0.967, 10.474], [10.555, 10.134, 3.55], [4.962, 6.417, 9.128], [6.442, 5.726, 3.627], [7.27, 0.466, 8.745], [1.31, 7.132, 5.584], [6.712, 7.632, 6.477], [5.088, 0.796, 3.918], [0.931, 2.471, 3.564], [10.488, 1.21, 1.107], [5.836, 10.346, 1.761], [1.208, 7.695, 2.883], [0.517, 4.57, 5.583], [9.462, 5.895, 3.55], [4.559, 10.503, 6.209], [10.455, 0.568, 9.243], [9.055, 2.808, 8.392], [6.054, 5.099, 6.945], [0.858, 4.79, 2.292], [1.245, 2.664, 7.917], [1.841, 8.721, 8.841], [6.095, 2.567, 2.141], [3.979, 7.717, 6.764], [2.621, 1.24, 0.248], [9.774, 8.169, 9.546], [0.781, 6.41, 10.679], [0.916, 3.376, 10.656], [3.225, 5.098, 6.67], [7.046, 2.477, 6.688], [8.152, 5.465, 9.279], [1.082, 9.39, 0.849], [3.456, 5.203, 3.913]], "Sn": [[7.739, 4.25, 7.74], [8.255, 7.155, 10.284], [10.418, 4.099, 3.792], [1.506, 4.493, 7.447], [4.612, 4.602, 8.185], [3.36, 10.466, 4.541], [3.269, 9.496, 7.477], [1.513, 10.497, 9.943], [6.729, 10.422, 3.516], [10.014, 2.367, 10.144], [8.052, 8.913, 5.906], [3.171, 6.711, 5.192], [4.898, 6.789, 0.401]], "Zn": [[2.058, 4.96, 0.372], [1.436, 2.322, 1.624], [8.896, 9.908, 9.205], [1.369, 1.225, 6.555], [2.676, 3.284, 4.185], [2.774, 2.328, 9.203], [0.57, 8.726, 4.668], [6.914, 5.898, 5.462], [7.215, 4.399, 0.101], [10.118, 1.201, 4.142], [5.946, 1.836, 8.953]]}}, "run_times": ["melt and quench on the learned potential PET-MAD-S 1.6 (with VASP's single points, to correct its pressure), 6 runs (98 to 103 atoms): 2,732 to 4,255 s each on 16 vCPUs (AMD EPYC, Intel Xeon).", "r²SCAN+rVV10 relaxation in VASP, 6 runs (98 to 103 atoms): 619 to 3,944 s each on 16 vCPUs (AMD EPYC, Intel Xeon).", "r²SCAN response to a field in VASP, 4 runs (98 to 103 atoms): 1,434 to 3,323 s each on 16 vCPUs (AMD EPYC, Intel Xeon).", "r²SCAN+rVV10 force constants in VASP, 4 runs (98 to 103 atoms): 2,095 to 2,519 s each on 16 vCPUs (AMD EPYC, Intel Xeon).", "r²SCAN+rVV10 elastic constants in VASP, 6 runs (98 to 103 atoms): 3,516 to 17,793 s each on 16 vCPUs (AMD EPYC, Intel Xeon).", "HSE06 levels in VASP, 4 runs (98 to 103 atoms): 347 to 402 s each on 16 vCPUs (AMD EPYC, Intel Xeon).", "r²SCAN optical spectrum in VASP, 4 runs (98 to 103 atoms): 1,933 to 2,528 s each on 16 vCPUs (AMD EPYC)."]}